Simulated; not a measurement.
{"formula": "Sc2HfRh5Si2", "space_group": "P4/mbm", "property": "relaxed structure and formation energy", "method": {"name": "r²SCAN", "program": "dft", "known_error": "On alloys and other crystals with few anions or none in our tests, it missed measured formation enthalpies by 0.05 eV per atom and volumes by 1.5% on average. Its competing phases and elements may have used any of our builds. Put on one zero, their energies agreed within 0.13 meV per atom in nine of ten, but about one magnetic run in fifty ended in another state."}, "notes": ["A learned potential took the relaxation's first steps, and DFT finished it. No distortion of lower symmetry was looked for, except any that an order of spins or orbitals brings, so the crystal may be unstable against one.", "The values with spin–orbit coupling rest on a further run, with no atom moved. All the others leave it out.", "The hull is built from a list of measured and predicted phases of these elements, in the same method. Most of those were relaxed by a learned potential and then loosely by DFT, which in a few left the potential's cell as it was.", "In our tests the cohesive energies of 22 transition metals missed by 0.4 eV per atom on average, and a compound carries its elements' errors in proportion.", "The states at the Fermi level are averaged over about 0.1 eV.", "A label such as Rh1 counts that element's sites, in the structure's order.", "The formation energy is relative to hcp Sc (ferromagnetic in r²SCAN, unlike the real metal; the moments lower that metal by about 40 meV per Sc atom), hcp Hf, fcc Rh and diamond Si.", "Our list of phases has no other structure of this formula, so none was compared."], "values": {"formation_energy_eV_per_atom": -1.069, "energy_above_hull_meV_per_atom": 13, "cohesive_energy_eV_per_atom": 6.16, "band_gap_eV": 0.0, "states_at_fermi_level_per_eV_per_atom": 0.36, "unenhanced_sommerfeld_coefficient_mJ_per_K2_per_mol_of_atoms": 0.84, "density_g_per_cm3": 8.91, "volume_Å3_per_atom": 15.64, "magnetic_order": "none", "formation_energy_with_spin_orbit_eV_per_atom": -1.068, "band_gap_with_spin_orbit_eV": 0.0, "states_at_fermi_level_with_spin_orbit_per_eV_per_atom": 0.35, "dimensions_of_bonding": 3, "is_polar": false, "nearest_neighbours_Å": {"Rh–Si": 2.38, "Sc–Si": 2.71, "Hf–Rh": 2.75}, "neighbours": {"Sc": "3 Si (1 at 2.71 and 2 at 2.85 Å), 10 Rh (2 at 2.90, 4 at 3.01 and 4 at 3.09 Å), 2 Sc at 3.50 Å and 2 Hf at 3.50 Å", "Hf": "8 Rh at 2.75 Å, 2 Hf at 3.50 Å and 4 Sc at 3.50 Å", "Rh1": "4 Si at 2.42 Å, 4 Rh at 2.80 Å and 4 Sc at 2.90 Å", "Rh2": "2 Si at 2.38 Å (95° apart), 2 Hf at 2.75 Å, 4 Rh (1 at 2.80, 1 at 2.89 and 2 at 3.00 Å) and 4 Sc (2 at 3.01 and 2 at 3.09 Å)", "Si": "6 Rh (4 at 2.38 and 2 at 2.42 Å) and 3 Sc (1 at 2.71 and 2 at 2.85 Å)"}, "shortest_distances_of_other_pairs_Å": {"Si–Si": 3.34, "Hf–Si": 3.74}, "lowest_mixture_of_other_formulas": [{"formula": "Hf2Rh5Si", "space_group": "Pbam", "share_of_atoms": 0.4, "formation_energy_eV_per_atom": -1.021, "structure_is_from": "Alexandria"}, {"formula": "ScRhSi", "space_group": "Pnma", "share_of_atoms": 0.35, "formation_energy_eV_per_atom": -1.174, "structure_is_from": "the Materials Project"}, {"formula": "ScRh", "space_group": "Pm-3m", "share_of_atoms": 0.133, "formation_energy_eV_per_atom": -1.075, "structure_is_from": "the Materials Project"}, {"formula": "ScRh4Si2", "space_group": "Pnma", "share_of_atoms": 0.117, "formation_energy_eV_per_atom": -1.029, "structure_is_from": "OQMD"}], "energy_above_that_mixture_meV_per_atom": 13}, "structure": {"cell": {"a": 9.456, "c": 3.498}, "sites": [["Sc", "4g", 0.1725, 0.6725, 0], ["Hf", "2a", 0, 0, 0], ["Rh", "2c", 0, 0.5, 0.5], ["Rh", "8j", 0.0712, 0.2129, 0.5], ["Si", "4g", 0.3752, 0.8752, 0]], "relaxed_in": "r²SCAN", "before_relaxation": {"source": "a calculated one from the Alexandria database", "space_group": "P4/mbm", "cell": {"a": 9.492, "c": 3.533}, "sites": [["Sc", "4g", 0.1727, 0.6727, 0], ["Hf", "2a", 0, 0, 0], ["Rh", "2c", 0, 0.5, 0.5], ["Rh", "8j", 0.0712, 0.2118, 0.5], ["Si", "4g", 0.3757, 0.8757, 0]]}}, "notes_on_the_results": {"notes": ["The relaxed crystal is itself among the listed phases, one from Alexandria.", "No lower state came from starting with parallel spins."]}, "run_times": {"relaxation_and_ground_state": ["The learned potential PET-MAD, first guess at the structure, which DFT may not use (20 atoms): 17 s on 4 vCPUs (AMD EPYC).", "r²SCAN single point, 4 runs (20 atoms): from 21 s (108 k-points, light settings) to 45 s (108 k-points, spin-polarised, light settings) on 4 vCPUs (Intel Xeon), summing to 2.3 min.", "r²SCAN single point (20 atoms, 288 k-points): 10 s on 16 vCPUs (AMD EPYC).", "r²SCAN relaxation (20 atoms, 112 k-points, 4 steps): 8 s on 16 vCPUs (AMD EPYC).", "r²SCAN single point with band energies (20 atoms, 144 k-points, bands at 102 k-points): 13 s on 16 vCPUs (AMD EPYC).", "r²SCAN single point with density of states (20 atoms, 81 k-points, 648-point k-mesh for the density of states): 11 s on 16 vCPUs (AMD EPYC).", "r²SCAN+SOC single point with density of states (20 atoms, 81 k-points, 648-point k-mesh for the density of states): 52 s on 16 vCPUs (AMD EPYC).", "Together these used 35 vCPU-minutes."]}}